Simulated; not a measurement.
{"formula": "HgZnSe2", "space_group": "R3m", "property": "orbital make-up of the electronic states", "method": {"name": "r²SCAN+rVV10, with Löwdin's projections of the states", "program": "our DFT code", "known_error": "In our tests on 61 crystals, our DFT code and VASP agreed within 0.05 eV on a centre and 1 point on a share nine times in ten, but another choice of orbitals often changes a share by 10 to 60% of itself, and typically moves a centre by 0.1 eV, or by 0.3 for an early metal's d and 0.7 for a metal's p."}, "notes": ["Our DFT code projects the states on free atoms' orbitals, made orthogonal by Löwdin's method, and our own script averages over energy, so counts and shares are approximate.", "A shell's centre is the mean energy of the middle 80% of its filled states, over all its element's atoms, and its marks are the means around their 10% and 90% points. Its count includes its share of the bonds, so a formally empty shell has one too.", "In our tests against measurement (in arXiv:1505.05245 and arXiv:2007.11150), r²SCAN put the d states of Zn and Cd 1.6 to 3.2 eV too high.", "Energies are from the valence-band top, and states are counted down to −17 eV. A shell may have gaps between its marks, so its centre is a mean and needn't be a level. Weight in a distant band can pull a mark far out, and the centre too.", "The shares of the highest filled and the lowest empty state are means over any states that are degenerate with them. Those within 0.3 eV can differ, since a flatter band nearby can outweigh that state.", "These states are calculated without spin–orbit coupling, which would split Hg 5d and Se 4p, and could mix or swap the make-up of the band edges.", "The remaining notes are on the crystal's structure and ground state.", "The ground state's two gaps alone don't show whether spin–orbit coupling has inverted the bands.", "With spin–orbit coupling a gap in r²SCAN+rVV10 is usually too narrow, unless the bands are inverted, so it needn't be nearer the real one than the gap without."], "caution": "Some of these results are doubtful; see the notes after them.", "values": {"filled_shells": {"Hg 5d": {"electrons_per_atom": 10.0, "centre_eV": -6.72, "lower_mark_eV": -7.1, "upper_mark_eV": -5.3}, "Zn 3d": {"electrons_per_atom": 10.0, "centre_eV": -6.91, "lower_mark_eV": -7.1, "upper_mark_eV": -6.4}, "Se 4p": {"electrons_per_atom": 5.1, "centre_eV": -2.8, "lower_mark_eV": -6.2, "upper_mark_eV": -0.9}}, "shares_within_0.3_eV_of_the_valence_band_top_percent": {"Se 4p": 87, "Hg 5d": 9, "Zn 3d": 1, "the rest": 3}, "shares_within_0.3_eV_of_the_conduction_band_bottom_percent": {"Se 4p": 18, "Hg 5d": 1, "the rest": 81}, "shares_of_the_highest_filled_state_percent": {"Se 4p": 88, "Hg 5d": 9, "Zn 3d": 1, "the rest": 1}, "shares_of_the_lowest_empty_state_percent": {"Se 4p": 4, "the rest": 96}}, "structure": {"cell": {"a": 4.145, "c": 20.594}, "sites": [["Hg", "3a", 0, 0, 0], ["Zn", "3a", 0, 0, 0.4956], ["Se", "3a", 0, 0, 0.1275], ["Se", "3a", 0, 0, 0.6136]], "relaxed_in": "r²SCAN+rVV10", "starting_structure": "a calculated one from the Materials Project"}, "ground_state": {"method": "r²SCAN+rVV10", "program": "our DFT code", "energy_above_hull_meV_per_atom": 43, "magnetic_order": "none"}, "notes_on_the_results": {"notes": ["At the conduction-band bottom the band is so light that few k-points lie near it, so the shares within 0.3 eV of it may be off by 10 points.", "The rest of the states lies in shells that aren't named, such as most elements' outer s, or in no orbital, as between the atoms. At the conduction-band bottom it is so large that the named shells are a poor description. Most metals' empty p shells aren't projected on, so their neighbours' counts and shares take in part of that weight.", "The remaining notes are on the crystal's structure and ground state.", "Another structure of this formula, one from Alexandria in space group I-42d, lies 26 meV per atom below the crystal.", "In r²SCAN+rVV10, a gap as narrow as this crystal's is often half the real one, or less."]}, "run_times": {"this_property": ["Our DFT code, r²SCAN+rVV10 single point with density of states (4 atoms, 8×8×8 k-mesh, 16×16×16 k-mesh for the density of states): 16 s on 16 vCPUs (AMD EPYC)."]}}